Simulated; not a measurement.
{"formula": "Sr3Fe3TaSi2O14", "space_group": "P321", "property": "surface energy and band edges", "of": {"face": "(1 1 -2 0)", "terminations": ["2 Sr, with 2 O at 0.30 Å beneath it as cut", "Fe, with 2 O at 0.62 Å beneath it as cut"]}, "method": {"name": "r²SCAN+U (U = 2.5 eV on Fe) on a slab, with HSE06 for the band edges that are marked so", "program": "dft"}, "notes": ["The cut breaks 10.8 Sr–O (2.50 to 2.94 Å) and 5.4 Fe–O (1.87 to 1.91 Å) bonds per nm², for the two new faces together.", "The slab's two sides differ, so its energy and stress are their means, and any pair of numbers is in the order of the terminations.", "With a U, the d or f electrons at a face may have several states, and no other was sought.", "The slab is bare and stoichiometric. A learned potential (PET-OMat) chose its cut and starting positions, from which r²SCAN+U relaxed it, with its middle held.", "The values leave out spin–orbit coupling.", "The remaining notes are on the crystal's structure and ground state.", "In our tests on oxides, the gap in r²SCAN with a U missed measured ones by 0.5 eV on average, and was about as often too wide as too narrow.", "r²SCAN+U can choose the wrong magnetic order, or give one to a crystal that really has none."], "caution": "Some of these results are doubtful; see the notes after them.", "values": {"mean_surface_energy_J_per_m2": null, "ionisation_energy_eV": null, "electron_affinity_eV": null}, "structure": {"cell": {"a": 8.33, "c": 5.141}, "sites": [["Sr", "3e", 0.43, 0, 0], ["Fe", "3f", 0.751, 0, 0.5], ["Ta", "1a", 0, 0, 0], ["Si", "2d", "1/3", "2/3", 0.4606], ["O", "2d", "1/3", "2/3", 0.7718], ["O", "6g", 0.0859, 0.2191, 0.77], ["O", "6g", 0.1671, 0.6922, 0.3288]], "relaxed_in": "r²SCAN+U (U = 2.5 eV on Fe)", "starting_structure": "a calculated one from the Materials Cloud three-dimensional crystals database, as copied in the data set Massive Atomic Diversity", "slab": {"atoms": 115, "thickness_A": 20.8, "surface_cell": {"a": 5.14, "b": 14.42, "gamma": 90.0}}}, "ground_state": {"method": "r²SCAN+U", "program": "dft", "energy_above_hull_meV_per_atom": 10, "magnetic_order": "ferrimagnetic", "kind_of_order_is_decided_in_this_method": false}, "notes_on_the_results": {"notes": ["The slab, or the cell that it's set against, may not have kept the crystal's state of spins and orbitals, since the slab has under a quarter of that cell's gap. So its figures are unreliable, and none is given as a value.", "The remaining notes are on the crystal's structure and ground state.", "The magnetic order is undecided, since most of the net moment is that of Fe spins, alone or in chains or layers, on which the other spins' couplings largely cancel, and no order was obtained that differs only in that these alternate.", "A non-collinear magnetic order, of which none was calculated, is likely to be lower.", "In its magnetic order, a distortion shifts atoms by up to 0.01 Å, which is averaged out in the structure that is given."], "on_the_method": {"known_error": "None applies, since it gives no value."}}, "run_times": {"this_property": ["The learned potential PET-OMat, first guess at the structure, which DFT may not use (23 atoms): 10 s on 4 vCPUs (AMD EPYC).", "The learned potential PET-OMat, screening and relaxations of candidate slabs, 4 runs: from 99 s (at most 96 atoms, 1 face) to 8.0 min (at most 96 atoms, 9 faces) on 16 vCPUs, summing to 19 min.", "r²SCAN+U relaxation in a fixed cell, 6 runs (spin-polarised, cell with vacuum): from 88 s (46 atoms, 8 k-points, 7 steps) to 18 min (115 atoms, 20 k-points, 6 steps) on 16 vCPUs (AMD EPYC), summing to 46 min.", "r²SCAN+U relaxation in a fixed cell (115 atoms, 24 k-points, spin-polarised, cell with vacuum, 8 steps): 13 min on 32 vCPUs (AMD EPYC).", "r²SCAN+U single point, 16 runs (spin-polarised): from 17 s (23 atoms, 48 k-points) to 32 min (115 atoms, 42 k-points, cell with vacuum) on 16 vCPUs (AMD EPYC), summing to 2.0 h.", "r²SCAN+U single point (115 atoms, 42 k-points, spin-polarised, cell with vacuum): 10 min on 32 vCPUs (AMD EPYC).", "r²SCAN+U single point with band energies (115 atoms, 42 k-points, bands at 17 k-points, spin-polarised, cell with vacuum): 13 min on 32 vCPUs (AMD EPYC).", "r²SCAN+U single point with band energies (115 atoms, 44 k-points, bands at 22 k-points, spin-polarised, cell with vacuum): 30 min on 16 vCPUs (AMD EPYC).", "r²SCAN+U single point with band energies, 2 runs (23 atoms, bands at 1 k-point, spin-polarised): 32 s (30 k-points) and 36 s (32 k-points) on 4 vCPUs (AMD EPYC).", "HSE06 single point with band energies (23 atoms, 32 k-points, bands at 1 k-point, spin-polarised): 79 s on 16 vCPUs (AMD EPYC).", "HSE06 single point (69 atoms, 8 k-points, spin-polarised, cell with vacuum): 8.9 min on 32 vCPUs (AMD EPYC).", "Together these used 82 vCPU-hours.", "These runs were for 4 cuts of its faces together."]}}